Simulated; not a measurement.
{"formula": "ZnSn4", "space_group": "I4/mmm", "property": "orbital make-up of the electronic states", "method": {"name": "r²SCAN, with Löwdin's projections of the states", "program": "our DFT code", "known_error": "In our tests on 61 crystals, our DFT code and VASP agreed within 0.05 eV on a centre and 1 point on a share nine times in ten, but another choice of orbitals often changes a share by 10 to 60% of itself, and typically moves a centre by 0.1 eV, or by 0.3 for an early metal's d and 0.7 for a metal's p."}, "notes": ["Our DFT code projects the states on free atoms' orbitals, made orthogonal by Löwdin's method, and our own script averages over energy, so counts and shares are approximate.", "A shell's centre is the mean energy of the middle 80% of its filled states, over all its element's atoms, and its marks are the means around their 10% and 90% points. Its count includes its share of the bonds, so a formally empty shell has one too.", "In our tests against measurement (in arXiv:1505.05245 and arXiv:2007.11150), r²SCAN put the d states of Zn and Cd 1.6 to 3.2 eV too high.", "Energies are from the Fermi level, and states are counted down to −17 eV. A shell may have gaps between its marks, so its centre is a mean and needn't be a level. Weight in a distant band can pull a mark far out, and the centre too.", "Densities of states are of both spins, and are converged to about 5%, except beside narrow peaks and in dips. Those at the Fermi level are averaged over about 0.1 eV, so beside a steep edge they take in its tail.", "The rest of the states lies in shells that aren't named, such as most elements' outer s, or in no orbital, as between the atoms. Most metals' empty p shells aren't projected on, so their neighbours' counts and shares take in part of that weight.", "These states are calculated without spin–orbit coupling, which would split Sn 5p.", "The remaining notes are on the crystal's structure and ground state.", "r²SCAN puts grey tin, the reference for Sn, about 0.1 eV per atom too far below white tin, the metal (against the real difference in Mehl et al., arXiv:2010.07168). So a metal's formation energy can be about 0.1 eV too high for each Sn atom, as our fit to measured intermetallics also finds, with a wide scatter. That changes its energy above the hull only where elemental Sn is a competing phase."], "structure": {"cell": {"a": 4.467, "c": 13.292}, "sites": [["Zn", "2a", 0, 0, 0], ["Sn", "8g", 0, 0.5, 0.1355]], "relaxed_in": "r²SCAN", "starting_structure": "a calculated one from the Open Quantum Materials Database"}, "values": {"filled_shells": {"Zn 3d": {"electrons_per_atom": 9.9, "centre_eV": -7.86, "lower_mark_eV": -8.2, "upper_mark_eV": -7.5}, "Sn 5s": {"electrons_per_atom": 1.6, "centre_eV": -6.99, "lower_mark_eV": -9.9, "upper_mark_eV": -2.2}, "Sn 5p": {"electrons_per_atom": 2.6, "centre_eV": -3.16, "lower_mark_eV": -8.0, "upper_mark_eV": -0.6}}, "states_at_the_fermi_level_per_eV_per_atom": 0.44, "mean_states_per_eV_per_atom_in_ranges_from_the_fermi_level": {"−1.5 to 0 eV": 0.46, "−0.3 to 0 eV": 0.48, "0 to 0.3 eV": 0.47, "0 to 1.5 eV": 0.44}, "shares_at_the_fermi_level_percent": {"Sn 5p": 77, "Sn 5s": 15, "Zn 3d": 1, "the rest": 7}, "states_at_the_fermi_level_per_eV_per_atom_of_its_element": {"Zn 3d": 0.018, "Sn 5s": 0.083, "Sn 5p": 0.43}}, "ground_state": {"method": "r²SCAN", "program": "our DFT code", "energy_above_hull_meV_per_atom": 169, "magnetic_order": "none"}, "notes_on_the_results": {"notes": ["Within 1.5 eV of the Fermi level the density of states, per eV and atom and averaged over about 0.1 eV, is highest (0.49) at −0.15 eV. Within 1.5 eV of the Fermi level it is lowest (0.38) at +0.55 eV.", "The remaining notes are on the crystal's structure and ground state.", "The crystal's relaxation began in space group Ccce with 10 atoms in the primitive cell, and ended within 0.03 Å of the higher symmetry of space group I4/mmm."]}, "run_times": {"this_property": ["Our DFT code, r²SCAN single point with density of states (5 atoms, 9×9×9 k-mesh, 16×16×16 k-mesh for the density of states): 27 s on 16 vCPUs (Intel Xeon)."]}}